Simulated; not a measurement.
{"formula": "Ba2MnN3", "space_group": "Cmce", "property": "a calculation that gave no result", "of": {"calculation": "magnetocrystalline anisotropy", "settings": {"functional": "r2SCAN", "self-consistent": false}}, "method": {"name": "magnetocrystalline anisotropy, for the crystal as relaxed in r²SCAN", "program": "dft"}, "notes": ["The remaining notes are on the crystal's structure and ground state.", "r²SCAN can choose the wrong magnetic order, or give one to a crystal that really has none."], "caution": "The crystal's structure or ground state is in some doubt; see the notes after the results.", "structure": {"cell": {"a": 5.773, "b": 11.524, "c": 12.835}, "sites": [["Ba", "8f", 0, 0.0592, 0.1442], ["Ba", "8f", 0, 0.141, 0.5793], ["Mn", "8f", 0, 0.2433, 0.3314], ["N", "8e", 0.25, 0.2718, 0.25], ["N", "8f", 0, 0.0963, 0.3649], ["N", "8f", 0, 0.1684, 0.9408]], "relaxed_in": "r²SCAN", "starting_structure": "a calculated one from the Alexandria database"}, "ground_state": {"method": "r²SCAN", "program": "dft", "energy_above_hull_meV_per_atom": 0, "magnetic_order": "antiferromagnetic"}, "notes_on_the_results": {"notes": ["The anisotropy is not settled, since spin–orbit coupling cants the spins or mixes the levels too strongly for second variation to hold. Second variation gives K = 0.092 MJ/m³, which isn't given as a value. Spin–orbit coupling is added to the collinear state by second variation. In r²SCAN the spin moments within atomic spheres are Mn ±1.26, N2 ±0.04, N3 ±0.03 μB. Without spin–orbit coupling, and on a rough k-mesh, the gap is about 0.3 eV. The finest k-mesh has 600 points, with 229 empty bands and a smearing of 0.05 eV.", "The remaining notes are on the crystal's structure and ground state.", "Without a U, the gap in r²SCAN of a compound with moments on an open d shell can be several times too narrow."]}, "run_times": {"this_calculation": ["r²SCAN single point with force-theorem magnetic anisotropy, 2 runs (24 atoms, 75 k-points, spin-polarised): 2.4 min and 10 min (600-point k-mesh for the non-self-consistent bands) on 16 vCPUs (AMD EPYC).", "pymatgen, Ewald sums of magnetic dipoles: 1 s on 4 vCPUs (AMD EPYC).", "Together these used 3.4 vCPU-hours."]}}